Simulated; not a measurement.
{"property": "adsorption energy", "adsorbate": "O3", "adsorbate_name": "ozone", "adsorbate_formula": "O3", "surface": "bare MgO(100)", "series": ["Adsorption of oxidants on bare MgO(100), changing the oxidant", "Adsorption of O3 on bare oxides, changing the oxide"], "definition": "The energy of the slab with one adsorbate, less those of the relaxed clean slab and the free adsorbate, so that a negative one means binding. It has no zero-point, thermal or spin–orbit term.", "method": "Plane-wave PAW DFT, with a dipole correction and Gaussian smearing of 0.01 eV, extrapolated to none. r²SCAN+rVV10 relaxed the slabs at a cutoff of 570 eV with the Γ point. rev-vdW-DF2, RPBE-D3 and HSE06-D3 are self-consistent single points on those structures, at 510 eV. D3 is the dftd3 library's, with zero damping for RPBE and Becke–Johnson damping for HSE06. The free adsorbate is in a box, at Γ. The DFT code's cutoffs are the middle of a smooth edge, and its single points have its search for lower electronic states. The slab's runs have no spin, and that with the adsorbate was tested for a magnetic state. This state may have a partly filled band, so it and the clean slab also had single points with a Γ-centred 3×3 mesh. Those move its energy in r²SCAN+rVV10 only by 0.01 eV (1% of the first value), and the first mesh's values are kept.", "slab": "The slab was cut from the bulk crystal, with 3 planes, of which the lowest is held. Its back is bare and relaxed. Its cell has 48 Mg and 48 O, and one adsorbate on one side, which is 0.71 per nm².", "search": "The learned potential PET-MAD with D3 proposed poses from 80 starts and 24 further moves. DFT took a few steps in 7 trials, and went on to relax 2. The search was for the whole molecule, and didn't look for its reactions, whose products may lie much lower. Starts were put in contact, so a barrier may lie between the gas and a structure here.", "known_errors": "Against 25 measured energies of small molecules on bare MgO, TiO₂ and ZnO, r²SCAN+rVV10 passed our check. It missed them by 0.12 eV on average (20% of their mean), always binding too strongly, and changes between like cases by 0.08 eV (23%). The other methods' errors in the energies were 9% in rev-vdW-DF2, 17% in RPBE-D3, 24% in HSE06-D3 and 19% in ωB97M-V. In 76 adsorptions of molecules on silicon and, less often, its oxide and nitride, mostly weak ones, the mean differences from our values corrected to CCSD(T) were 8% (0.05 eV) for r²SCAN+rVV10, 10% for rev-vdW-DF2, 12% for ωB97M-V, 15% for RPBE-D3 and 17% for HSE06-D3. In 70 random cases, two searches that were at least as thorough as this one differed by over 0.05 eV in five (by up to 1.2 eV, or about 50%), and in a sixth only one of them found a minimum with the molecule whole. So a lower structure is missed in a few per cent or more. In 25 cases, 1.3 to 2 times the area moved the energy by 0.02 eV on average (1%), and 0.19 at most. In 27 cases on nine crystalline faces, a slab half as thick again moved it by 0.01 eV on average (1%) and 0.08 at most, but on rutile TiO₂(110) the thickness moved it by up to 0.3 eV (12%).", "doubts": ["Some of these results are doubtful; see the notes after them."], "adsorption_energy_eV": {"r²SCAN+rVV10": -0.92, "rev-vdW-DF2": -0.84, "RPBE-D3": -0.68, "HSE06-D3": -0.42}, "agreement": "The 4 functionals agree on the sign. They span 0.50 eV, or 54% of r²SCAN+rVV10's value.", "log10_of_the_desorption_rate_per_s": {"about": "Only an estimate, which takes the binding energy for the barrier. Its prefactor of 1e16 per second is assumed, and could be off by two or three powers of ten. Each 0.1 eV of error in the energy is about another, and r²SCAN+rVV10 mostly binds too strongly, so the true rate is probably higher, and may lie outside the range. A reaction may come first.", "150 °C": {"r²SCAN+rVV10": 5, "range_over_the_functionals": [5, 11]}, "300 °C": {"r²SCAN+rVV10": 8, "range_over_the_functionals": [8, 12]}}, "in_r²SCAN+rVV10": {"geometry": {"about": "A bond here is a distance within 0.4 Å of the sum of two covalent radii, or 0.3 Å with H.", "binding": "2 of its O are each bonded to 1 Mg of the surface.", "bonds_to_the_surface": {"adsorbate O (which had bonds to 1 O) to surface Mg (which had bonds to 5 O)": {"ang": [2.16, 2.16], "bond_index_ICOBI": [0.09, 0.09]}}, "height_of_its_lowest_O_over_the_outermost_Mg_and_O_ang": 2.16, "its_most_changed_bonds_free_and_adsorbed_ang": {"O–O": [[1.257, 1.289], [1.257, 1.289]]}, "largest_move_in_the_slab_but_for_H_ang": {"Mg": 0.06}, "shortest_distance_to_its_periodic_images_ang": 9.65}, "parts_of_the_energy_eV": {"straining_the_slab": 0.08, "straining_the_adsorbate": 0.05, "joining_the_two_in_those_shapes": -1.05}, "rVV10's_term_within_the_whole_eV": -0.16, "bader_charges_e": {"net_on_the_adsorbate's_atoms": -0.42, "at_its_closest_bonds_before_and_after": {"adsorbate O (which had bonds to 1 O)": [-0.12, -0.3], "surface Mg (which had bonds to 5 O)": [1.74, 1.75]}}, "dipole_of_the_free_adsorbate_debye": 0.65, "shift_of_the_vacuum_level_on_adsorption_eV": 0.2, "vibrations": {"about": "Harmonic and unscaled. The slab is fixed but for atoms bonded to the adsorbate (unless 6.5 or more times as heavy as their partner), so some modes are partly the slab's. The zero-point change is with all of it fixed. The adsorbed list has only modes with over 12% of their kinetic energy on the adsorbate. Modes against the surface are rough, and those under 100 cm⁻¹ aren't listed.", "free_per_cm": [1244, 1152, 749], "adsorbed_per_cm": [1112, 1042, 692, 361, 341, 315, 212, 164, 116], "change_of_zero_point_energy_on_adsorption_eV": 0.04}, "structure": {"about": "In Å, from the slab's nearest atom, with z along the outward normal.", "cell_ang": [[11.866, 0.0, 0.0], [0.0, 11.866, 0.0], [0.0, 0.0, 21.0]], "adsorbate": ["O -0.38 0.00 2.12", "O -1.48 0.01 2.79", "O -2.59 0.01 2.12"], "nearest_atoms_of_the_slab": ["Mg 0.00 0.00 0.00", "Mg -2.97 0.00 0.00", "O -1.48 1.52 -0.05", "O -1.48 -1.52 -0.05", "O 1.49 1.49 -0.02", "O -4.45 1.49 -0.02", "O 1.49 -1.49 -0.02", "O -4.45 -1.49 -0.02", "Mg -2.98 2.98 -0.06", "Mg 0.01 2.98 -0.06", "Mg 0.01 -2.98 -0.06", "Mg -2.98 -2.98 -0.06"]}}, "orbital_levels_from_the_vacuum_eV": {"about": "A thin slab's edges differ from a thick crystal's, and may be those of either face. An empty level within 1.2 eV of the vacuum is left out.", "r²SCAN+rVV10": {"clean_slab_over_the_whole_zone": {"highest_filled": -5.45, "lowest_empty": -1.36}, "free_adsorbate": {"highest_filled": -8.2, "lowest_empty": -6.0}, "with_the_adsorbate_on_the_mesh": {"highest_filled": -5.64, "lowest_empty": -5.42, "shares_of_those_on_the_adsorbate": [0.0, 0.78]}}, "HSE06": {"clean_slab_over_the_whole_zone": {"highest_filled": -6.1, "lowest_empty": -1.22}, "free_adsorbate": {"highest_filled": -9.38, "lowest_empty": -5.45}, "with_the_adsorbate_on_the_mesh": {"highest_filled": -6.13, "lowest_empty": -5.41, "shares_of_those_on_the_adsorbate": [0.0, 0.83]}}}, "notes_on_the_results": {"doubts": ["With the adsorbate the slab has little or no gap in r²SCAN+rVV10, so the energy may depend more than usual on the cell, the mesh and the functional."]}, "runs_below": "They are those on the slab with its adsorbate, and any that ran out of memory. The references' had like inputs, and are left out with their warnings. The first steps were stopped after six on purpose, which the DFT code can call a failure.", "run_times": ["search for poses with the learned potential PET-MAD-S 1.6.0 and D3 (99 atoms): 723 s on 16 vCPUs (Intel Xeon).", "r²SCAN+rVV10 first steps from several poses in the DFT code, 2 runs (99 atoms): 204 to 261 s each on 8 vCPUs (AMD EPYC).", "r²SCAN+rVV10 relaxation, 2 runs (99 atoms): 124 to 171 s each on 8 vCPUs (AMD EPYC).", "r²SCAN+rVV10 forces at displaced structures, for vibrations, in the DFT code (99 atoms): 640 s on 8 vCPUs (AMD EPYC).", "r²SCAN+rVV10 single point, 2 runs (99 atoms): 151 to 383 s each on 8 vCPUs (AMD EPYC).", "rev-vdW-DF2 and RPBE single points (99 atoms): 48 s on 8 vCPUs (AMD EPYC).", "HSE06 single point (99 atoms): 12 s on one H200."]}